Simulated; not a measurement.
{"formula": "Zr4FePt", "space_group": "I422", "property": "electric field gradients and quadrupole couplings", "method": {"name": "r²SCAN", "program": "dft", "known_error": "These runs use the DFT code's usual PAW data, as the ground state did."}, "notes": ["The gradients are for atoms at rest. Vzz is the tensor's principal value of largest size. A coupling is the size of eQVzz/h, for the isotope's tabulated quadrupole moment Q (Stone, IAEA, INDC(NDS)-0833, 2021).", "Spin–orbit coupling is left out, which can move the gradients at and beside Pt. In our tests it moved some heavy elements' by next to nothing, and Bi's in Bi₂Se₃ by over half.", "We haven't compared a gradient at Pt with measurement, so the known error doesn't cover it.", "The gradients are those of the magnetic state, whose order, uneven filling of the orbitals or slight distortion can give a site a gradient or an asymmetry that the structure's symmetry forbids. Where it makes a site's atoms differ, the largest is given. An NQR line leaves out the hyperfine field of that order, which would split it.", "The remaining notes are on the crystal's structure and ground state.", "r²SCAN puts the magnetic metals Cr, Fe and Co too low in energy beside many of their compounds, so one that has been made can seem unstable, most of all where that element is among its competing phases.", "r²SCAN can give a metal moments that are too large, or that the real one lacks, and can choose the wrong order."], "caution": "Some of these results are doubtful; see the notes after them.", "values": {"sites": {"Zr": {"Vzz_1e21_V_per_m2": -7.76, "asymmetry": 0.76, "isotope": "91Zr", "quadrupole_coupling_size_MHz": 33.0, "highest_NQR_line_MHz": 9.08}, "Fe": {"Vzz_1e21_V_per_m2": -0.86, "asymmetry": 0.0}, "Pt": {"Vzz_1e21_V_per_m2": -9.53, "asymmetry": 0.0, "Vzz_axis": "along c (towards a neighbouring Fe)"}}}, "structure": {"cell": {"a": 6.697, "c": 5.312}, "sites": [["Zr", "8j", 0.1611, 0.6611, 0.25], ["Fe", "2a", 0, 0, 0], ["Pt", "2b", 0, 0, 0.5]], "relaxed_in": "r²SCAN", "starting_structure": "a calculated one, made by putting other elements into a structure from the Materials Project or the Crystallography Open Database and relaxing it with the learned potential PET-OMat"}, "ground_state": {"method": "r²SCAN", "program": "dft", "energy_above_hull_meV_per_atom": 60, "magnetic_order": "ferromagnetic"}, "notes_on_the_results": {"notes": ["By Löwdin's projections in the DFT code, Pt's d orbitals hold 8.85 electrons, and dxy + dx²−y² − (dxz + dyz)/2 − dz² is +0.04, with z along the axis of Vzz. These counts move charge from anions to cations, so they compare only between sites with like neighbours, and to about 0.03 electron. A positive imbalance makes Vzz more positive, but uneven p orbitals, which aren't counted, often outweigh it.", "The gradient at Pt is what is left of large parts that cancel.", "At Zr and Fe, a coarser mesh of k-points may change the gradient by up to a quarter, or by 0.04 × 10²¹ V/m² where it is small."]}, "run_times": {"this_property": ["r²SCAN single point with electric field gradients (6 atoms, 16×16×16 k-mesh, spin-polarised): 2.2 min on 16 vCPUs (Intel Xeon).", "r²SCAN single point with electric field gradients on a coarser k-mesh as a check (6 atoms, 1,536 k-points, spin-polarised): 2.2 min on 4 vCPUs (Intel Xeon).", "r²SCAN single point (6 atoms, 768 k-points, spin-polarised): 85 s on 4 vCPUs (AMD EPYC).", "Together these used 50 vCPU-minutes."]}}